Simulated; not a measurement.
{"formula": "C13H14F3NO3", "space_group": "P2_1", "property": "Bader charges", "method": {"name": "r²SCAN+rVV10, with Bader's analysis of the density", "program": "our DFT code", "known_error": "In our tests on over 100 crystals, our DFT code's and VASP's mean charges of an element differed by 0.01 e in the median, and by about 0.3 e at most, in perchlorates, where our DFT code's match a calculation with all the electrons."}, "notes": ["Sites are numbered by element in the order of the structure's list, and are given only where an element's atoms differ by 0.05 e or more.", "A Bader charge is not an oxidation state: in a salt it's usually smaller, and in an alloy it also counts how the atoms share the space.", "Our own script averages the atoms' charges, and gives any maximum of the density on a bond between two like atoms of a non-metal or metalloid to those atoms.", "The remaining notes are on the crystal's structure and ground state.", "In a crystal of molecules, the gap in r²SCAN+rVV10 was typically 35 to 45% narrower than by G₀W₀ in our tests."], "values": {"mean_charges_e": {"C": 0.41, "H": 0.12, "O": -1.23, "N": -1.3, "F": -0.68}, "charges_of_unlike_sites_e": {"C1": 0.01, "C2": 1.67, "C3": 0.38, "C4": 0.06, "C5": -0.03, "C6": -0.06, "C7": -0.02, "C8": -0.05, "C9": 1.64, "C10": -0.05, "C11": -0.04, "C12": 1.87, "C13": -0.04, "H1": 0.01, "H2": 0.66, "H3": 0.04, "H4": 0.49, "H5": 0.02, "H6": 0.04, "H7": 0.12, "H8": 0.0, "H9": 0.03, "H10": 0.02, "H11": 0.04, "H12": 0.06, "H13": 0.06, "H14": 0.05, "O1": -1.26, "O2": -1.22, "O3": -1.2}, "mean_basin_volumes_Å3": {"C": 8.7, "H": 6.1, "O": 16.9, "N": 12.4, "F": 14.8}}, "structure": {"cell": {"a": 7.852, "b": 6.255, "c": 13.234, "beta": 102.84}, "sites": [["C", "2a", 0.0159, 0, 0.3495], ["C", "2a", 0.028, 0.838, 0.8992], ["C", "2a", 0.0804, 0.6915, 0.8208], ["C", "2a", 0.077, 0.1415, 0.2696], ["C", "2a", 0.157, 0.9657, 0.4455], ["C", "2a", 0.2016, 0.1292, 0.5184], ["C", "2a", 0.2279, 0.0422, 0.2315], ["C", "2a", 0.2476, 0.7725, 0.4633], ["C", "2a", 0.3156, 0.4337, 0.8582], ["C", "2a", 0.3317, 0.0995, 0.6075], ["C", "2a", 0.3776, 0.7416, 0.5524], ["C", "2a", 0.3883, 0.2327, 0.9207], ["C", "2a", 0.4192, 0.9048, 0.6251], ["H", "2a", 0.0263, 0.345, 0.6858], ["H", "2a", 0.0651, 0.6088, 0.0842], ["H", "2a", 0.0979, 0.5748, 0.6298], ["H", "2a", 0.1035, 0.4294, 0.9255], ["H", "2a", 0.1185, 0.2957, 0.3061], ["H", "2a", 0.133, 0.2808, 0.5051], ["H", "2a", 0.1795, 0.7736, 0.7887], ["H", "2a", 0.191, 0.889, 0.1934], ["H", "2a", 0.2155, 0.6446, 0.4067], ["H", "2a", 0.2754, 0.1451, 0.1772], ["H", "2a", 0.3381, 0.0118, 0.2959], ["H", "2a", 0.3651, 0.2288, 0.663], ["H", "2a", 0.4458, 0.5897, 0.5644], ["H", "2a", 0.4814, 0.3799, 0.3047], ["O", "2a", 0.0461, 0.7971, 0.9916], ["O", "2a", 0.0422, 0.5181, 0.1413], ["O", "2a", 0.3988, 0.5106, 0.7999], ["N", "2a", 0.1616, 0.5025, 0.8733], ["F", "2a", 0.3057, 0.1869, 0.9968], ["F", "2a", 0.3726, 0.0619, 0.8577], ["F", "2a", 0.4419, 0.7566, 0.0363]], "relaxed_in": "r²SCAN+rVV10", "starting_structure": "a measured one from the Crystallography Open Database"}, "ground_state": {"method": "r²SCAN+rVV10", "program": "our DFT code", "energy_above_hull_meV_per_atom": 222, "magnetic_order": "none"}, "notes_on_the_results": {"notes": ["The basins leave out 4% of the cell, where the density is under 0.001 electrons per bohr³.", "The remaining notes are on the crystal's structure and ground state.", "Its volume ends 5% smaller than in the measured structure from which it began. The calculation leaves out thermal and zero-point expansion."]}, "run_times": {"this_property": ["Our DFT code, r²SCAN+rVV10 single point with Bader charges (68 atoms, 60 k-points): 24 s on 16 vCPUs (AMD EPYC)."]}}